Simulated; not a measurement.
{"formula": "TlMnAs3S6", "space_group": "P31c", "property": "altermagnetism and spin splitting", "method": {"name": "r²SCAN", "program": "dft", "known_error": "Its classing of a given order agreed with a second analysis for all 137 antiferromagnets in our tests, so it is as sure as the calculated order and structure."}, "notes": ["The values leave out spin–orbit coupling.", "The remaining notes are on the crystal's structure and ground state.", "r²SCAN can choose the wrong magnetic order, or give one to a crystal that really has none."], "caution": "Some of these results are doubtful; see the notes after them.", "values": {"is_altermagnet": false, "largest_spin_moment_within_a_sphere_μB": 4.34, "best_other_order_less_best_altermagnet_meV_per_magnetic_atom": -0.2}, "structure": {"cell": {"a": 9.848, "c": 6.467}, "sites": [["Tl", "2b", "1/3", "2/3", 0], ["Mn", "2a", 0, 0, 0.2302], ["As", "6c", 0.0784, 0.3686, 0.4336], ["S", "6c", 0.0344, 0.4966, 0.7033], ["S", "6c", 0.1163, 0.2402, 0.9823]], "relaxed_in": "r²SCAN", "starting_structure": "a measured one from the Crystallography Open Database"}, "ground_state": {"method": "r²SCAN", "program": "dft", "energy_above_hull_meV_per_atom": 4, "magnetic_order": "antiferromagnetic"}, "notes_on_the_results": {"notes": ["In the calculated order, spins are opposed in all of the Mn–Mn pairs at 3.23 Å. The real crystal's pattern can be another.", "It isn't an altermagnet, since a translation takes one spin's atoms to the other's, which makes the two spins' bands the same at every k-point. Of the orders that were searched, the best altermagnet lies within 0.5 meV per Mn of it, which is too close to rank. That compares the best order of each sort on the structure and k-points of the search's rougher runs, and so leaves out what each gains by relaxing. The two oppose about the same shares of the near pairs of spins, so a list of orders by those shares may show them as one.", "The remaining notes are on the crystal's structure and ground state.", "Without a U, the gap in r²SCAN of a compound with moments on an open d shell can be several times too narrow."]}}